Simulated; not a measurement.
{"material": "amorphous Ga₀.₉Ta₀.₁O₁.₆ on monolayer MoSe₂", "family": "amorphous insulators on monolayer channels", "design": {"channel": "MoSe2", "host": "Ga", "guest": "Ta", "share": 0.1, "nitrogen": 0}, "what": "one cell of amorphous Ga₀.₉Ta₀.₁O₁.₆", "formula": "Ga41Ta5O74", "method": "Quenched from the melt with the learned potential PET-MAD, which also gave the vibrations, and relaxed with its cell in r²SCAN (our DFT code). The gap with vibrations is from one snapshot, so its difference from the gap at rest is noisy. A gap is at Γ. It passes over one filled level for every 20 anions, and up to as many empty ones that are spread over fewer than ten atoms. The optical permittivity is from r²SCAN in VASP.", "check_against_measurements": {"summary": "This method failed its check, against 20 barriers for holes by photoemission on MoS₂ and WS₂ of one or more layers. A change of insulator was 1.31 eV off (root mean square), where 0.5 was allowed and predicting no change gives 1.28. The values were 1.0 eV off, and the worst, one each of TiO₂ and ZnO, 2.5 eV. Three changes of channel on silica were 0.95 eV off, against 0.57. Six conduction edges by internal photoemission were from 0.4 eV too low to 1.4 eV too high. These figures are from before hydrogen was tethered to the anions in the melt. The channel's gap, which the barrier for electrons subtracts, is unchecked, as are the density, the permittivity and the bonds.", "properties": {}}, "caveats": ["By our own rule, a cell is partly crystallised if its cations' strongest Bragg peak is over half a perfect crystal's. Glassy ones have 0.15 to 0.4 of it, and some lie between.", "The hybrid's gaps of these glasses can miss those of real films by about 2 eV either way. Silica's is 9.9 eV against a measured 8.9 (Afanas'ev and Stesmans, 2000)."], "quench_ps": 15.0, "partly_crystallised": false, "density_g_cm3": 5.367, "optical_permittivity_zz": 3.472, "gap_ev": {"r2scan": 2.936, "hse06": 4.06, "dielectric_dependent_pbe0": 5.177, "dielectric_dependent_pbe0_with_vibrations": 4.972}, "cations": {"Ga": {"anions_around": 4.463, "median_bond_angstrom": 1.879}, "Ta": {"anions_around": 5.6, "median_bond_angstrom": 1.978}}, "largest_force_left_ev_angstrom": 0.043, "structure_from_learned_potential": {"lattice_angstrom": [[11.531, 0.0, 0.0], [0.0, 11.531, 0.0], [0.0, 0.0, 11.531]], "sites_fractional": [["O", 0.6473, 0.2222, 0.25], ["O", 0.6476, 0.5473, 0.5396], ["O", 0.8687, 0.3025, 0.1818], ["O", 0.831, 0.1609, 0.4023], ["Ga", 0.2202, 0.1879, 0.5464], ["O", 0.232, 0.1231, 0.9159], ["Ga", 0.8078, 0.372, 0.705], ["O", 0.4077, 0.6664, 0.1497], ["Ga", 0.7985, 0.1706, 0.2436], ["O", 0.5169, 0.6464, 0.3767], ["O", 0.6509, 0.3905, 0.7258], ["O", 0.8265, 0.0484, 0.1455], ["Ga", 0.712, 0.6024, 0.0899], ["O", 0.8535, 0.032, 0.7857], ["Ga", 0.898, 0.7983, 0.4698], ["O", 0.6309, 0.2892, 0.5027], ["Ga", 0.2781, 0.572, 0.164], ["Ga", 0.1496, 0.1485, 0.2687], ["Ga", 0.537, 0.2614, 0.644], ["Ga", 0.8321, 0.5968, 0.8159], ["Ta", 0.8187, 0.0547, 0.9413], ["O", 0.9047, 0.4121, 0.4298], ["Ga", 0.1815, 0.6342, 0.5426], ["Ga", 0.7182, 0.1538, 0.5256], ["O", 0.4344, 0.2375, 0.0354], ["Ga", 0.6765, 0.7855, 0.6542], ["Ga", 0.1005, 0.4315, 0.3456], ["O", 0.6419, 0.1276, 0.6654], ["Ga", 0.543, 0.271, 0.1351], ["O", 0.8846, 0.209, 0.9638], ["O", 0.6874, 0.6766, 0.2276], ["Ga", 0.3656, 0.905, 0.9313], ["O", 0.8305, 0.4968, 0.1051], ["O", 0.2033, 0.8785, 0.9531], ["O", 0.4646, 0.6711, 0.6357], ["O", 0.6631, 0.0824, 0.9178], ["Ga", 0.9443, 0.2606, 0.4717], ["Ga", 0.2047, 0.7179, 0.9719], ["O", 0.6096, 0.0429, 0.4442], ["O", 0.0019, 0.5272, 0.2513], ["O", 0.1687, 0.0789, 0.1215], ["O", 0.5827, 0.519, 0.0444], ["Ga", 0.9154, 0.931, 0.6848], ["Ga", 0.4452, 0.7392, 0.4899], ["O", 0.9394, 0.7934, 0.1388], ["O", 0.0343, 0.6868, 0.5942], ["O", 0.2671, 0.2439, 0.2096], ["O", 0.3617, 0.7404, 0.9077], ["O", 0.834, 0.4345, 0.8705], ["O", 0.1555, 0.6694, 0.1184], ["O", 0.4818, 0.3654, 0.2698], ["Ga", 0.3184, 0.1449, 0.7797], ["Ta", 0.4599, 0.6026, 0.9833], ["O", 0.6679, 0.3091, 0.0329], ["O", 0.4408, 0.0829, 0.2802], ["O", 0.0455, 0.7697, 0.3517], ["O", 0.6263, 0.876, 0.7754], ["O", 0.2445, 0.477, 0.2815], ["O", 0.8478, 0.253, 0.6108], ["Ta", 0.4254, 0.0558, 0.4382], ["Ga", 0.4093, 0.9432, 0.2066], ["Ga", 0.3097, 0.1515, 0.068], ["Ta", 0.5692, 0.5304, 0.6747], ["O", 0.1703, 0.6405, 0.84], ["Ga", 0.939, 0.5486, 0.5272], ["O", 0.0579, 0.1613, 0.5354], ["Ga", 0.6555, 0.9039, 0.3823], ["O", 0.8433, 0.6488, 0.4372], ["O", 0.4303, 0.1795, 0.5384], ["O", 0.1515, 0.9121, 0.4944], ["O", 0.5552, 0.7467, 0.0117], ["O", 0.4097, 0.8997, 0.484], ["O", 0.9761, 0.9622, 0.9737], ["O", 0.6833, 0.6447, 0.7521], ["O", 0.4678, 0.2018, 0.7787], ["O", 0.4171, 0.9884, 0.8104], ["Ga", 0.5313, 0.7153, 0.2323], ["Ga", 0.6148, 0.3424, 0.3582], ["Ga", 0.8608, 0.4432, 0.2686], ["Ga", 0.203, 0.8242, 0.3721], ["O", 0.5464, 0.8714, 0.2619], ["O", 0.2599, 0.5446, 0.6501], ["O", 0.2675, 0.3364, 0.4635], ["Ga", 0.026, 0.6823, 0.2193], ["Ga", 0.6618, 0.7972, 0.9098], ["O", 0.459, 0.5593, 0.8212], ["Ga", 0.3019, 0.3995, 0.6114], ["O", 0.92, 0.9547, 0.5256], ["Ga", 0.075, 0.7307, 0.746], ["O", 0.7727, 0.6745, 0.9592], ["O", 0.4595, 0.4104, 0.6232], ["O", 0.7071, 0.4663, 0.3166], ["Ga", 0.5632, 0.0604, 0.7931], ["Ga", 0.0437, 0.0231, 0.4565], ["O", 0.2794, 0.8681, 0.247], ["Ga", 0.9084, 0.9345, 0.2258], ["O", 0.0259, 0.0273, 0.2987], ["O", 0.3992, 0.9933, 0.0588], ["Ta", 0.8157, 0.3493, 0.0175], ["O", 0.2837, 0.7007, 0.4402], ["O", 0.8341, 0.7985, 0.6371], ["O", 0.2567, 0.0607, 0.6539], ["O", 0.061, 0.2756, 0.3346], ["Ga", 0.3311, 0.6545, 0.7519], ["O", 0.6286, 0.7937, 0.5009], ["O", 0.319, 0.5243, 0.0173], ["O", 0.2439, 0.2732, 0.6858], ["Ga", 0.683, 0.6115, 0.3943], ["O", 0.8811, 0.5131, 0.674], ["Ga", 0.3321, 0.341, 0.3144], ["Ga", 0.9074, 0.8039, 0.9794], ["O", 0.0938, 0.5117, 0.4821], ["O", 0.9468, 0.7142, 0.8482], ["O", 0.8102, 0.8764, 0.3432], ["Ga", 0.2033, 0.9167, 0.6451], ["O", 0.0642, 0.8949, 0.7326], ["O", 0.7727, 0.8911, 0.978], ["O", 0.2514, 0.1013, 0.4075], ["O", 0.2444, 0.768, 0.6719], ["Ga", 0.1249, 0.0151, 0.9825]]}, "structure_after_r2scan": {"lattice_angstrom": [[11.579, -0.123, 0.09], [-0.123, 11.702, -0.152], [0.09, -0.152, 11.301]], "sites_fractional": [["O", 0.6487, 0.2218, 0.2492], ["O", 0.6391, 0.548, 0.5281], ["O", 0.869, 0.303, 0.1787], ["O", 0.8295, 0.1589, 0.4018], ["Ga", 0.2161, 0.1908, 0.5477], ["O", 0.2313, 0.1247, 0.918], ["Ga", 0.8022, 0.3755, 0.7025], ["O", 0.4032, 0.6642, 0.1529], ["Ga", 0.7988, 0.1726, 0.2424], ["O", 0.5187, 0.6566, 0.3666], ["O", 0.6456, 0.3964, 0.7218], ["O", 0.8289, 0.0482, 0.1459], ["Ga", 0.7137, 0.592, 0.0864], ["O", 0.8494, 0.0219, 0.786], ["Ga", 0.8943, 0.7974, 0.4629], ["O", 0.6327, 0.2905, 0.5032], ["Ga", 0.275, 0.5696, 0.1656], ["Ga", 0.1506, 0.1451, 0.2709], ["Ga", 0.5361, 0.2705, 0.6471], ["Ga", 0.8331, 0.5973, 0.8124], ["Ta", 0.8167, 0.0495, 0.9447], ["O", 0.9023, 0.4089, 0.4264], ["Ga", 0.1814, 0.628, 0.537], ["Ga", 0.7157, 0.1579, 0.5291], ["O", 0.4408, 0.226, 0.0333], ["Ga", 0.6766, 0.782, 0.6584], ["Ga", 0.0955, 0.4276, 0.3381], ["O", 0.6392, 0.141, 0.6749], ["Ga", 0.5462, 0.2677, 0.1343], ["O", 0.8825, 0.2037, 0.9603], ["O", 0.6926, 0.675, 0.2233], ["Ga", 0.3707, 0.9074, 0.9241], ["O", 0.8326, 0.4935, 0.101], ["O", 0.207, 0.8819, 0.9464], ["O", 0.4641, 0.672, 0.6317], ["O", 0.6619, 0.0804, 0.9269], ["Ga", 0.9435, 0.2594, 0.4697], ["Ga", 0.2091, 0.7278, 0.978], ["O", 0.6076, 0.0446, 0.4505], ["O", 0.002, 0.5268, 0.2478], ["O", 0.1736, 0.069, 0.1249], ["O", 0.5805, 0.5163, 0.0379], ["Ga", 0.9183, 0.9218, 0.6863], ["Ga", 0.4468, 0.7433, 0.4864], ["O", 0.9442, 0.7938, 0.1387], ["O", 0.04, 0.6819, 0.5969], ["O", 0.2678, 0.2413, 0.2086], ["O", 0.3677, 0.7434, 0.9159], ["O", 0.8332, 0.4331, 0.8667], ["O", 0.1578, 0.6683, 0.1207], ["O", 0.4829, 0.3614, 0.2709], ["Ga", 0.3135, 0.1556, 0.7799], ["Ta", 0.4573, 0.5993, 0.9863], ["O", 0.6695, 0.3095, 0.029], ["O", 0.4423, 0.0819, 0.2838], ["O", 0.0442, 0.7675, 0.3546], ["O", 0.6208, 0.8579, 0.7876], ["O", 0.2424, 0.4709, 0.2798], ["O", 0.8459, 0.2549, 0.6109], ["Ta", 0.4236, 0.0564, 0.4436], ["Ga", 0.4126, 0.942, 0.2072], ["Ga", 0.3132, 0.1453, 0.0707], ["Ta", 0.5661, 0.5347, 0.6702], ["O", 0.1741, 0.6459, 0.8447], ["Ga", 0.938, 0.5507, 0.5225], ["O", 0.055, 0.1628, 0.5362], ["Ga", 0.6541, 0.9069, 0.3865], ["O", 0.8429, 0.6465, 0.4316], ["O", 0.4312, 0.1831, 0.5419], ["O", 0.1529, 0.9133, 0.4961], ["O", 0.5588, 0.7406, 0.0318], ["O", 0.4084, 0.9008, 0.4852], ["O", 0.9767, 0.9617, 0.974], ["O", 0.685, 0.6369, 0.7471], ["O", 0.4615, 0.2165, 0.7863], ["O", 0.4212, 0.9968, 0.8066], ["Ga", 0.5388, 0.7227, 0.2168], ["Ga", 0.6156, 0.3439, 0.3589], ["Ga", 0.8597, 0.4437, 0.2664], ["Ga", 0.2031, 0.8225, 0.3722], ["O", 0.5508, 0.8757, 0.2596], ["O", 0.2592, 0.5476, 0.648], ["O", 0.2664, 0.3348, 0.466], ["Ga", 0.0238, 0.6813, 0.2181], ["Ga", 0.662, 0.7913, 0.9218], ["O", 0.4538, 0.5646, 0.818], ["Ga", 0.2994, 0.4022, 0.6151], ["O", 0.9219, 0.9503, 0.5263], ["Ga", 0.0822, 0.733, 0.7482], ["O", 0.7721, 0.6713, 0.9579], ["O", 0.4561, 0.4116, 0.6222], ["O", 0.7054, 0.4661, 0.3098], ["Ga", 0.5561, 0.0861, 0.8069], ["Ga", 0.0463, 0.0212, 0.4605], ["O", 0.2802, 0.8686, 0.2453], ["Ga", 0.908, 0.936, 0.2253], ["O", 0.026, 0.0248, 0.3002], ["O", 0.4025, 0.9914, 0.058], ["Ta", 0.8184, 0.3454, 0.0119], ["O", 0.2825, 0.7016, 0.4372], ["O", 0.8344, 0.7922, 0.6352], ["O", 0.2562, 0.0652, 0.6533], ["O", 0.0599, 0.2723, 0.3324], ["Ga", 0.3318, 0.6594, 0.751], ["O", 0.6276, 0.7995, 0.505], ["O", 0.3222, 0.5133, 0.0193], ["O", 0.2404, 0.2776, 0.6909], ["Ga", 0.6798, 0.6131, 0.3843], ["O", 0.8772, 0.5145, 0.6692], ["Ga", 0.3315, 0.3414, 0.3144], ["Ga", 0.9089, 0.8049, 0.979], ["O", 0.0911, 0.5073, 0.4788], ["O", 0.9492, 0.7142, 0.8471], ["O", 0.8072, 0.8763, 0.3415], ["Ga", 0.2071, 0.9192, 0.6478], ["O", 0.0661, 0.8947, 0.7352], ["O", 0.7737, 0.8879, 0.9852], ["O", 0.2498, 0.1018, 0.408], ["O", 0.2496, 0.7756, 0.6788], ["Ga", 0.1258, 0.0133, 0.9807]]}, "run_times": ["r²SCAN and HSE06 on the channel in our DFT code, 2 runs (3 to 12 atoms): 10 to 58 s each on 16 vCPUs (AMD EPYC).", "melt, quench and vibrations of the glass with PET-MAD, 6 runs (120 atoms): 2,611 to 5,065 s each on 4 vCPUs (AMD EPYC).", "r²SCAN relaxation of the glass in our DFT code, 6 runs (120 atoms): 136 to 478 s each on 16 vCPUs (AMD EPYC, Intel Xeon).", "levels of the glass in our DFT code, once with HSE06 and twice with dielectric-dependent PBE0, 6 runs (120 atoms): 366 to 683 s each on 16 vCPUs (AMD EPYC).", "melt and quench of the film with PET-MAD, 16 runs (152 atoms): 1,790 to 2,991 s each on 4 vCPUs (AMD EPYC).", "relaxation of the sheet on the film with PET-MAD and D3, 16 runs (188 atoms): 511 to 848 s each on 4 vCPUs (AMD EPYC).", "r²SCAN+rVV10 relaxation of the stack in our DFT code, 16 runs (188 atoms): 92 to 250 s each on 16 vCPUs (AMD EPYC, Intel Xeon)."]}